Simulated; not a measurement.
{"formula": "LaInS3", "space_group": "Pnma", "property": "point defect", "of": {"defect": "In on La's site"}, "method": {"name": "r²SCAN supercell at one k-point, searched from several starting structures in PBEsol, corrected for its size, and set against HSE06's band edges", "program": "VASP 6.6.1, with our DFT code for the band edges and the permittivity, and pydefect 0.10.1 for the correction"}, "notes": ["Charges from +2 to −2 were calculated, in a supercell of 80 atoms whose images lie 11.4 Å apart. There, at one mean-value k-point, away from Γ, VASP relaxed 18 defect structures with PBEsol, and then, with r²SCAN, the best at each charge that the defect held. A relaxation stops, often at its first step in the second functional, once it is predicted to gain under 4 meV more in the first or 8 meV in the second, and that gain is counted. One that runs out of steps may have up to 50 meV left. The size correction (after Kumagai and Oba) uses a static permittivity of 24 to 25 by axis.", "An electron that might trap itself beside it wasn't sought. This In has no valence electron left to give once the defect's charge is 0, so at +2 the further holes are on the host's atoms. Only the nearest neighbours are listed, so longer bonds may be left out.", "The remaining notes are on the crystal's structure and ground state.", "The gap in r²SCAN is typically 20 to 30% too narrow, by our tests."], "caution": "Some of these results are doubtful; see the notes after them.", "structure": {"cell": {"a": 8.061, "b": 4.034, "c": 13.656}, "sites": [["La", "4c", 0.0942, 0.25, 0.1692], ["In", "4c", 0.3387, 0.25, 0.9414], ["S", "4c", 0.1824, 0.25, 0.783], ["S", "4c", 0.3491, 0.25, 0.5118], ["S", "4c", 0.4756, 0.25, 0.1151]], "relaxed_in": "r²SCAN", "starting_structure": "a calculated one from the Open Quantum Materials Database"}, "values": {"stable_charges": null, "transition_levels": null, "formation_energy_with_fermi_level_at_valence_band_top_eV": null, "formation_energy_with_fermi_level_in_mid_gap_eV": null}, "ground_state": {"method": "r²SCAN", "program": "our DFT code", "energy_above_hull_meV_per_atom": 20, "magnetic_order": "none"}, "notes_on_the_results": {"notes": ["The band edges are HSE06's, by our DFT code, 1.8 eV apart. Aligned by the mean electrostatic potential, HSE06's valence-band top lies 0.33 eV below r²SCAN's, and its conduction-band bottom 0.12 eV above r²SCAN's, whose gap is 1.34 eV with the supercell's settings. Unless it is said below, a deep level stays put while those edges move, so its depth changes by that edge's shift.", "The defect's levels aren't settled, since the search for a trapped hole found only one that has at most a quarter of its orbital on any one atom, and whose depth this method can't give.", "What follows is what came out all the same, and none of it is settled. As the Fermi level rises through the gap, the defect's charge goes from +2 to 0, then −2. (+2/0) isn't settled: at a charge of +1, its electron might trap itself in so polar a crystal, and no distortion that would trap it was calculated. Whatever that state's energy, the charges +2 and 0 cross 0.72 eV above the valence-band top and 1.07 eV below the conduction-band bottom. The charge of 0 may not be stable at all, since the state at a charge of +1 may lie lower. (0/−2) lies 1.07 eV above the valence-band top and 0.72 eV below the conduction-band bottom. It takes more than one electron at once, but there the charge −1 lies 0.06 eV higher, so near that a negative U isn't shown.", "At a charge of 0, it has 5 S at 2.49 to 2.65 Å, where La had 9 S at 2.98 to 3.17 Å (of which 4 S are now 3.70 to 4.15 Å away), and lies 1.1 Å off the site. At a charge of +2, it has 5 S at 2.50 to 2.78 Å, where La had 9 S at 2.98 to 3.17 Å (of which 4 S are now 3.58 to 3.91 Å away), and lies 0.9 Å off the site, and one S atom has moved 1.2 Å towards the defect's site, and two S have formed a bond of 2.05 Å. At a charge of −2, it has 9 S at 3.09 to 3.29 Å and 1 In at 3.66 Å, where La had 9 S at 2.98 to 3.17 Å and 1 In at 3.68 Å.", "Formation energy, not settled: 1.37 eV with the Fermi level in mid-gap (−0.08 eV at the valence-band top and −0.08 eV at the conduction-band bottom), under the conditions of growth that favour the defect most, with chemical potentials, counted from the elements at 0 K, of −0.35 eV for In and −4.75 eV for La, in equilibrium with solid La₃In₅S₁₂ from Alexandria and solid La₃InS₆ from the Materials Project. Where the energy is below zero, the defect would form until it had moved the Fermi level. These energies put the crystal 20 meV per atom above its competing phases of other formulas, which is within the functional's error, so it is taken as level with them, which narrows the chemical potentials' range or fixes them.", "At a charge of −2 the defect can capture a hole from the valence-band top, which frees 1.01 eV. Its luminescence isn't settled, since its levels aren't, so these numbers are only for information. The atoms then move, by 7.6 amu^½ Å in mass-weighted distance, and give 0.52 eV to phonons, so the emission peaks at 0.49 eV. Of that relaxation, 0.11 eV is the correction for the cell's size, mostly for the ions' polarisation beyond it. The motion and its forces are only those within the cell. By the forces that set off that motion, the phonons' mean energy is 17 meV, and so the Huang–Rhys factor is 31. That makes the band 0.22 eV wide at half its height in the cold, and 0.39 eV at 300 K. The two states' parabolas cross 0.11 eV up, which is the classical barrier to capture without light. Any error in HSE06's gap passes into these energies. This capture is at the level (−1/−2), 1.01 eV above the valence-band top and 0.78 eV below the conduction-band bottom. That isn't among the levels above, since the state at a charge of −1 misses being stable by 0.06 eV where it comes nearest. In that state, with one unpaired electron and 48% of the atoms' spin on one In, it has 5 S at 2.66 to 2.89 Å, where La had 9 S at 2.98 to 3.17 Å (of which 4 S are now 3.37 to 3.82 Å away), and lies 0.7 Å off the site.", "Much of the conduction-band bottom lies on La, whose 4f levels r²SCAN misplaces, so the defect's levels are less sure than usual. Not every starting structure settled in the search for a distortion that traps a hole at a charge of 0, so a lower state at a charge of +1 may have been missed.", "These further numbers aren't settled. A state at a charge of +1 isn't counted, since a carrier might trap itself more deeply. If it is counted, then by r²SCAN's own states, at +2, +1, 0, −1 and −2, the metastable (+2/+1) lies 0.68 eV below the conduction-band bottom. At a charge of +1 the search for a trapped hole found one that is bound by 0.04 eV, but only 25% of it lies on its leading atom. The distortion that traps the hole costs 0.34 eV, so that its light would peak at 1.42 eV."], "on_the_method": {"known_error": "This sort of defect wasn't checked systematically, but donors' levels deeper than 0.1 eV were 0.4 eV from measured ones on average, and anion vacancies' 0.6 eV; formation energies were 0.5 eV off for Schottky and Frenkel pairs, nearly all in halides, and a like calculation of neutral oxygen vacancies was 0.8 eV off."}}, "run_times": {"this_property": ["Our DFT code, r²SCAN single point (20 atoms, 24 k-points): 8 s on 4 vCPUs (AMD EPYC 9R45).", "Our DFT code, HSE06 single point with band energies (20 atoms, 32 k-points, bands at 2 k-points): 3.7 min on 32 vCPUs (Intel Xeon).", "Our DFT code, r²SCAN single point with band energies (20 atoms, 48 k-points, bands at 4 k-points): 32 s on 4 vCPUs (Intel Xeon Platinum 8488C).", "Our DFT code, r²SCAN DFPT Γ-point phonons, permittivity and Born charges with their ground state (20 atoms, 36 k-points, further k-points of its own for the field's response): 98 s on 16 vCPUs (AMD EPYC).", "pydefect, finite-size charge corrections, 28 runs: 2 to 6 s each on 4 vCPUs, summing to 81 s.", "Its runs, timed or not, include those on the perfect crystal, and any on an element, but not those behind its hull of competing phases."]}}